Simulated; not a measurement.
{"formula": "Ta2S3", "space_group": "P2_1/m", "property": "surface energy and work function", "of": {"face": "(1 0 -1)", "termination": "S, with S at 0.18 Å and S at 0.49 Å beneath it as cut"}, "method": {"name": "r²SCAN on a slab", "program": "dft", "known_error": "In our r²SCAN tests, work functions were 0.2 eV too low on average and up to 0.7 (37 faces of 16 crystals), and five elements' mean surface energies within 21% of measurement; compounds' are untested."}, "notes": ["The surface stress is rough: in our test on one face of a metal, it went from 0.8 to 1.9 N/m with the mesh and the thickness.", "The cut breaks 6.3 Ta–S (2.79 Å) bonds per nm², for the two new faces together.", "The slab is bare and stoichiometric. A learned potential (PET-OMat) chose its cut and starting positions, from which r²SCAN relaxed it. A reconstruction may have been missed, and no other thickness was tried.", "The values leave out spin–orbit coupling."], "caution": "Some of these results are doubtful; see the notes after them.", "values": {"surface_energy_J_per_m2": 0.24, "work_function_eV": 4.56, "tensile_surface_stress_averaged_over_directions_N_per_m": 0.6, "outer_atoms_move_out_from_slab_middle_A": {"S": -0.07}}, "structure": {"cell": {"a": 6.217, "b": 3.326, "c": 8.853, "beta": 102.96}, "sites": [["Ta", "2e", 0.1191, 0.25, 0.1373], ["Ta", "2e", 0.3159, 0.25, 0.5072], ["S", "2e", 0.5212, 0.25, 0.3002], ["S", "2e", 0.736, 0.25, 0.0137], ["S", "2e", 0.9648, 0.25, 0.6556]], "relaxed_in": "r²SCAN", "starting_structure": "a calculated one, made by putting other elements into a structure from the Materials Project or the Crystallography Open Database and relaxing it with the learned potential PET-OMat", "slab": {"atoms": 30, "thickness_A": 16.7, "surface_cell": {"a": 3.33, "b": 9.61, "gamma": 90.0}}}, "ground_state": {"method": "r²SCAN", "program": "dft", "energy_above_hull_meV_per_atom": 64, "magnetic_order": "none"}, "notes_on_the_results": {"notes": ["The atoms of so soft a crystal can stay where the learned potential left them, with forces under the limit, so the outer atoms' moves are unsure.", "The remaining notes are on the crystal's structure and ground state.", "The crystal lies 64 meV per atom above another structure of this formula, one built by analogy with a form of Ta₃NbS₆, in space group P6_322."]}, "run_times": {"this_property": ["The learned potential PET-OMat, first guess at the structure, which DFT may not use (10 atoms): 6 s on 4 vCPUs (Intel Xeon).", "The learned potential PET-OMat, screening and relaxations of candidate slabs, 3 runs (at most 112 atoms): from 61 s (1 face) to 3.2 min (13 faces) on 16 vCPUs, summing to 5.8 min.", "r²SCAN relaxation in a fixed cell (30 atoms, 44 k-points, cell with vacuum, 6 steps): 29 s on 16 vCPUs (AMD EPYC).", "r²SCAN single point, 2 runs: 53 s (10 atoms, 1,224 k-points) and 97 s (30 atoms, 102 k-points, cell with vacuum) on 4 vCPUs (Intel Xeon 6975P-C).", "r²SCAN relaxation in a fixed cell, 2 runs (33 k-points, cell with vacuum, 6 steps): 48 s (30 atoms) and 2.5 min (40 atoms) on 16 vCPUs.", "r²SCAN single point, 4 runs: from 8 s (10 atoms, 1,156 k-points) to 3.3 min (40 atoms, 68 k-points, cell with vacuum) on 16 vCPUs, summing to 4.8 min.", "Together these used 4.0 vCPU-hours.", "These runs were for 3 cuts of its faces together."]}}